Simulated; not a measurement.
{"formula": "NbNi4Rh", "space_group": "F-43m", "property": "magnetic ordering temperature, exchange couplings and magnons", "method": {"name": "r²SCAN linear response, with a classical Monte Carlo", "program": "The DFT code and UppASD 6.0.2"}, "notes": ["The spins are turned slightly, with all the electrons free to relax, and the energy is mapped on E = −Σ J e·e over pairs of unit vectors, so a positive J favours parallel spins.", "The Curie–Weiss temperature is much rougher than an ordering temperature, and can have the wrong sign where couplings compete.", "A coupling's neighbours are the number of such pairs that an atom of its first site has, on average."], "caution": "Some of these results are doubtful; see the notes after them.", "values": {"curie_temperature_K": 196, "mean_field_temperature_K": 262, "curie_weiss_temperature_K": 258, "model_keeps_the_order": true, "magnon_bandwidth_meV": 519, "mean_spins_with_what_they_induce_μB": {"Ni": 0.36, "Rh": 0.37}, "chief_couplings": [{"pair": "Ni–Ni", "distance_Å": 2.32, "neighbours": 3, "J_meV": 13.1}, {"pair": "Ni–Ni", "distance_Å": 2.35, "neighbours": 3, "J_meV": 4.6}, {"pair": "Ni–Ni", "distance_Å": 4.05, "neighbours": 12, "J_meV": 0.2}, {"pair": "Ni–Ni", "distance_Å": 4.67, "neighbours": 6, "J_meV": -1.3}, {"pair": "Ni–Ni", "distance_Å": 4.67, "neighbours": 6, "J_meV": -0.2}, {"pair": "Ni–Rh", "distance_Å": 2.74, "neighbours": 3, "J_meV": 3.3}, {"pair": "Ni–Rh", "distance_Å": 4.28, "neighbours": 1, "J_meV": 3.7}, {"pair": "Ni–Rh", "distance_Å": 6.34, "neighbours": 9, "J_meV": 0.4}, {"pair": "Rh–Rh", "distance_Å": 6.61, "neighbours": 6, "J_meV": 1.9}]}, "structure": {"cell": {"a": 6.609}, "sites": [["Nb", "4a", 0, 0, 0], ["Ni", "16e", 0.6241, 0.6241, 0.6241], ["Rh", "4c", 0.25, 0.25, 0.25]], "relaxed_in": "r²SCAN", "starting_structure": "a calculated one from the Open Quantum Materials Database"}, "ground_state": {"method": "r²SCAN", "program": "dft", "energy_above_hull_meV_per_atom": 0, "magnetic_order": "ferromagnetic"}, "notes_on_the_results": {"notes": ["In this calculation it is a metal. The moment on Nb (0.16 μB) counts as induced, and not as a spin. Induced moments are by Hirshfeld's partitioning.", "All of one atom's couplings add up to: Ni +62.3, Rh +83.8 meV. The model fades them out between 12 and 24 Å, and each sum is of the faded ones, though the chief couplings are given whole.", "In the model this order is stable against every small turn, so no spiral, canting or other order lies lower.", "Moments this small change their size as they turn, which the model leaves out, so the temperatures may be wrong by a factor of two or more.", "The magnons are from linear spin-wave theory without anisotropy, and the stiffness D of ħω = Dq² is 533 meV Å². That is an exchange stiffness A of 5.4 pJ/m. But the long waves depend too much on distant couplings for that to be given as a value. The higher magnons would be broadened by the electrons' spin flips. The model holds these small moments at a fixed size, so its magnons may be far off.", "The response is on a k-mesh of 1,331 points, with a smearing of 0.1 eV.", "A metal's distant couplings converge slowly. In our test on 142 metals of up to 16 atoms, by the force theorem, a k-mesh 1.5 times as fine, with the couplings faded out by 36 Å, changed the mean-field temperature by a median 1%. It changed those stiffnesses and magnon speeds that we would give as values by a median 3%, and one in ten by over 14%, and it reversed the order's stability against small turns in 9 of the metals.", "The remaining notes are on the crystal's structure and ground state.", "DFT often gives a metal weak moments that the real one lacks, so this one's may not be real.", "The ground state leaves out spin–orbit coupling, which is strong on Rh, and can change or remove the moments, and with them the order and any gap."]}, "run_times": {"this_property": ["r²SCAN single point (6 atoms, 6×6×6 k-mesh, spin-polarised, light settings): 8 s on 4 vCPUs (AMD EPYC).", "r²SCAN single point with exchange couplings (6 atoms, 11×11×11 k-mesh, spin-polarised): 6.5 min on 8 vCPUs (Intel Xeon).", "UppASD, classical Heisenberg Monte Carlo temperature scan with the model's ground state and spin waves (5 spins and 10,079 couplings per cell, supercells of some thousands of spins): 21 min on 4 vCPUs (AMD EPYC).", "Together these used 2.3 vCPU-hours."]}}